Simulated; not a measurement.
{"formula": "HfTi2Sn", "space_group": "P4/mmm", "property": "orbital make-up of the electronic states", "method": {"name": "r²SCAN, with Löwdin's projections of the states", "program": "our DFT code", "known_error": "In our tests on 61 crystals, our DFT code and VASP agreed within 0.05 eV on a centre and 1 point on a share nine times in ten, but another choice of orbitals often changes a share by 10 to 60% of itself, and typically moves a centre by 0.1 eV, or by 0.3 for an early metal's d and 0.7 for a metal's p."}, "notes": ["Our DFT code projects the states on free atoms' orbitals, made orthogonal by Löwdin's method, and our own script averages over energy, so counts and shares are approximate.", "A shell's centre is the mean energy of the middle 80% of its filled states, over all its element's atoms, and its marks are the means around their 10% and 90% points. Its count includes its share of the bonds, so a formally empty shell has one too.", "Energies are from the Fermi level, and states are counted down to −17 eV. A shell may have gaps between its marks, so its centre is a mean and needn't be a level. Weight in a distant band can pull a mark far out, and the centre too.", "Densities of states are of both spins, and are converged to about 5%, except beside narrow peaks and in dips. Those at the Fermi level are averaged over about 0.1 eV, so beside a steep edge they take in its tail.", "The rest of the states lies in shells that aren't named, such as most elements' outer s, or in no orbital, as between the atoms. Most metals' empty p shells aren't projected on, so their neighbours' counts and shares take in part of that weight.", "These states are calculated without spin–orbit coupling, which would split Hf 5d and Sn 5p.", "The remaining notes are on the crystal's structure and ground state.", "r²SCAN can give a metal moments that are too large, or that the real one lacks, and can choose the wrong order."], "structure": {"cell": {"a": 4.427, "c": 3.928}, "sites": [["Hf", "1a", 0, 0, 0], ["Ti", "2e", 0, 0.5, 0.5], ["Sn", "1c", 0.5, 0.5, 0]], "relaxed_in": "r²SCAN", "starting_structure": "a calculated one from the Alexandria database"}, "values": {"filled_shells": {"Hf 5d": {"electrons_per_atom": 3.2, "centre_eV": -1.61, "lower_mark_eV": -4.5, "upper_mark_eV": -0.3}, "Ti 3d": {"electrons_per_atom": 2.9, "centre_eV": -1.25, "lower_mark_eV": -3.4, "upper_mark_eV": -0.2}, "Sn 5s": {"electrons_per_atom": 1.3, "centre_eV": -8.3, "lower_mark_eV": -9.2, "upper_mark_eV": -5.8}, "Sn 5p": {"electrons_per_atom": 3.2, "centre_eV": -3.13, "lower_mark_eV": -4.9, "upper_mark_eV": -1.3}}, "states_at_the_fermi_level_per_eV_per_atom": 0.96, "mean_states_per_eV_per_atom_in_ranges_from_the_fermi_level": {"−1.5 to 0 eV": 1.06, "−0.3 to 0 eV": 1.05, "0 to 0.3 eV": 0.75, "0 to 1.5 eV": 0.8}, "shares_at_the_fermi_level_percent": {"Ti 3d": 54, "Hf 5d": 31, "Sn 5p": 5, "the rest": 10}, "states_at_the_fermi_level_per_eV_per_atom_of_its_element": {"Hf 5d": 1.2, "Ti 3d": 1.03, "Sn 5s": 0.008, "Sn 5p": 0.17}}, "ground_state": {"method": "r²SCAN", "program": "our DFT code", "energy_above_hull_meV_per_atom": 41, "magnetic_order": "antiferromagnetic"}, "notes_on_the_results": {"notes": ["Within 1.5 eV of the Fermi level the density of states, per eV and atom and averaged over about 0.1 eV, is highest (1.44) at −0.60 eV. It stays above half of that from −1.23 to +0.18 eV. Within 1.5 eV of the Fermi level it is lowest (0.45) at +1.15 eV.", "The remaining notes are on the crystal's structure and ground state.", "Another structure of this formula, one from Alexandria in space group Cmcm, lies 30 meV per atom below the crystal."]}, "run_times": {"this_property": ["Our DFT code, r²SCAN single point with density of states (8 atoms, 320 k-points, 2,025-point k-mesh for the density of states, spin-polarised): 27 s on 16 vCPUs (Intel Xeon)."]}}